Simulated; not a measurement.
{"formula": "BaSi2O5", "space_group": "Pnma", "property": "the electronic and static permittivities, Born charges and optical vibrations at Γ", "method": {"name": "the dielectric response, starting from the crystal as relaxed in r²SCAN", "program": "our DFT code", "run_in": "r²SCAN", "as_run": ["Our DFT code calculated the response to a field and the vibrations at Γ by perturbation theory in r²SCAN, for the relaxed crystal."], "by_quantity": ["birefringence: r²SCAN, of the electrons alone, at long wavelengths; in size", "refractive index: r²SCAN, of the electrons alone, at long wavelengths"], "in_general": "Perturbation theory gives the electronic permittivity and, except in most magnets, the Born charges. Where it can't take the ground state's functional, another stands in. Harmonic vibrations give the ions' part. Against measurements, r²SCAN's electronic permittivity was typically 5% off (HSE06's 2%), at worst 31% high or 66% low, and the top frequency 3%. Across 120 crystals, r²SCAN's static permittivity was typically 4% off below 20, and 21% above. Our DFT code gives the electrons' response and force constants. A repeat uses VASP. Our own scripts take slopes where runs give only forces or Berry phases, impose symmetry and sum rules, find the modes, and apply Gonze and Lee's formulas."}, "notes": ["Our DFT code calculated the response to a field and the vibrations at Γ by perturbation theory in r²SCAN, for the relaxed crystal."], "values": {"electronic_permittivity": 2.63, "static_permittivity": 7.7, "refractive_index": 1.621, "birefringence": 0.028, "lowest_optical_vibration_at_Γ_in_cm⁻¹": 53, "highest_vibration_at_Γ_without_the_longitudinal_shift_in_cm⁻¹": 1175, "highest_vibration_at_Γ_with_the_longitudinal_shift_in_cm⁻¹": 1175}, "structure": {"cell": {"a": 13.56, "b": 7.699, "c": 4.632}, "sites": [["Ba", "4c", 0.0437, 0.25, 0.2155], ["Si", "8d", 0.1834, 0.5481, 0.6378], ["O", "4c", 0.3383, 0.25, 0.0446], ["O", "8d", 0.0865, 0.0374, 0.7618], ["O", "8d", 0.219, 0.0541, 0.3458]], "relaxed_in": "r²SCAN", "starting_structure": "a measured one from the Crystallography Open Database"}, "notes_on_the_results": {"notes": ["Electronic permittivity ε∞, with the ions held: 2.67 along a, 2.65 along b and 2.58 along c, with a mean of 2.63. Well below the gap and above the vibrations, the mean gives a refractive index of 1.621, and the birefringence is 0.028.", "Born charges in e, as means over directions: Ba +2.62, Si +3.12, O1 −1.79 (principal values −2.93, −1.36 and −1.09), O2 −1.75 (principal values −2.11, −1.67 and −1.47), O3 −1.78 (principal values −2.78, −1.54 and −1.03).", "Static permittivity, with the ions free and the cell held: 6.44 along a, 8.21 along b and 8.43 along c, with a mean of 7.69. Of the 5.07 that the ions add to the mean, 1.23 comes from the vibration at 92 cm⁻¹ (kinetic energy 51% Ba, 29% O and 20% Si), 1.17 from that at 110 cm⁻¹ (49% Ba, 31% O and 20% Si) and 0.56 from that at 133 cm⁻¹ (56% O, 32% Ba and 11% Si). The polar vibrations' mean frequency, weighted by what each adds and taken over inverse squares, is 129 cm⁻¹.", "Optical vibrations at Γ, without the longitudinal shift, run from 53 to 1175 cm⁻¹, and number 93. The lowest one's kinetic energy is 70% O and 27% Si, and the highest one's 61% O and 39% Si. With the field that a long polar wave brings, the highest frequency in any direction is 1175 cm⁻¹."]}, "run_times": {"this_calculation": ["Our DFT code, r²SCAN DFPT Γ-point phonons, permittivity and Born charges with their ground state (32 atoms, 24 k-points, further k-points of its own for the field's response): 73 s on 16 vCPUs (AMD EPYC)."]}}